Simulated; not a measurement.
{"formula": "Ra2AmNbO6", "space_group": "Fm-3m", "property": "orbital make-up of the electronic states", "method": {"name": "r²SCAN, with Löwdin's projections of the states", "program": "our DFT code", "known_error": "In our tests on 61 crystals, our DFT code and VASP agreed within 0.05 eV on a centre and 1 point on a share nine times in ten, but another choice of orbitals often changes a share by 10 to 60% of itself, and typically moves a centre by 0.1 eV, or by 0.3 for an early metal's d and 0.7 for a metal's p."}, "notes": ["Our DFT code projects the states on free atoms' orbitals, made orthogonal by Löwdin's method, and our own script averages over energy, so counts and shares are approximate.", "A shell's centre is the mean energy of the middle 80% of its filled states, over all its element's atoms, and its marks are the means around their 10% and 90% points. Its count includes its share of the bonds, so a formally empty shell has one too.", "What a shell has below the lowest energy that is counted, as in the 2s bands of N, O and F, is left out, so its count can be short.", "Energies are from the valence-band top, and states are counted down to −12 eV. A shell may have gaps between its marks, so its centre is a mean and needn't be a level. Weight in a distant band can pull a mark far out, and the centre too.", "In reality the 5f states of Am are much changed by spin–orbit coupling and by correlation, which are left out, so their figures are only a rough guide.", "The shares of the highest filled and the lowest empty state are means over any states that are degenerate with them. Those within 0.3 eV can differ, since a flatter band nearby can outweigh that state.", "The rest of the states lies in shells that aren't named, such as most elements' outer s, or in no orbital, as between the atoms. Most metals' empty p shells aren't projected on, so their neighbours' counts and shares take in part of that weight.", "The empty d shell of Ra is projected on for the shares, and not for the counts.", "The d shells of Ra and Am are wide enough to take in part of the neighbours' states, so their weight in the filled states can be too high.", "The remaining notes are on the crystal's structure and ground state.", "Nearly all the compounds of Am and Ra from which the hull is built are copies of like elements' compounds, so a missing competing phase is likelier than usual.", "A partly filled 5f shell has several states in r²SCAN, and a calculation can end in one that is up to 0.1 eV per atom above the lowest, with another gap and another ranking of the magnetic orders. In our tests against measurement, r²SCAN bound trivalent americium too weakly, by about 0.8 eV for each Am atom, and tetravalent by 0.4. So it can make americium divalent where it really isn't.", "The ground state's moments on americium are the spins alone, without the orbital moments that spin–orbit coupling brings. In trivalent americium, the usual kind, the orbital moment cancels the spin, so americium may really have no moment.", "r²SCAN puts the filled 5f levels of americium too high and the empty ones too low, so the real gap may be much wider than r²SCAN's, as it was by 1.5 to 2 eV in our tests of three dioxides.", "r²SCAN can choose the wrong magnetic order, or give one to a crystal that really has none."], "caution": "The crystal's structure or ground state is in some doubt; see the notes after the results.", "structure": {"cell": {"a": 8.662}, "sites": [["Ra", "8c", 0.25, 0.25, 0.25], ["Am", "4a", 0, 0, 0], ["Nb", "4b", 0.5, 0.5, 0.5], ["O", "24e", 0.2685, 0, 0]], "relaxed_in": "r²SCAN", "starting_structure": "a guess, made by putting other elements into another crystal's structure, with its cell estimated from like compounds, by learned potentials and a fit to DFT's volumes"}, "values": {"filled_shells": {"Am 6d": {"electrons_per_atom": 1.3, "centre_eV": -4.79, "lower_mark_eV": -8.9, "upper_mark_eV": -3.4}, "Am 5f": {"electrons_per_atom": 6.3, "centre_eV": -0.98, "lower_mark_eV": -3.4, "upper_mark_eV": -0.1}, "Nb 4d": {"electrons_per_atom": 2.6, "centre_eV": -5.55, "lower_mark_eV": -6.3, "upper_mark_eV": -4.5}, "O 2p": {"electrons_per_atom": 5.0, "centre_eV": -4.09, "lower_mark_eV": -5.8, "upper_mark_eV": -2.8}}, "shares_within_0.3_eV_of_the_valence_band_top_percent": {"Am 5f": 85, "O 2p": 10, "Nb 4d": 2, "Ra 6d": 1, "the rest": 2}, "shares_within_0.3_eV_of_the_conduction_band_bottom_percent": {"Am 5f": 81, "O 2p": 9, "Nb 4d": 5, "Ra 6d": 1, "Am 6d": 1, "the rest": 3}, "shares_of_the_highest_filled_state_percent": {"Am 5f": 81, "O 2p": 17, "the rest": 2}, "shares_of_the_lowest_empty_state_percent": {"Am 5f": 84, "O 2p": 6, "Nb 4d": 6, "Ra 6d": 1, "the rest": 3}, "other_spins_edge_below_the_valence_band_top_eV": 2.52, "other_spins_edge_above_the_conduction_band_bottom_eV": 0.83, "top_and_bottom_have_opposite_spins": false}, "ground_state": {"method": "r²SCAN", "program": "our DFT code", "energy_above_hull_meV_per_atom": 0, "magnetic_order": "ferromagnetic", "kind_of_order_is_decided_in_this_method": false}, "notes_on_the_results": {"notes": ["The remaining notes are on the crystal's structure and ground state.", "The magnetic order is undecided, since the lowest states are too close to rank with confidence.", "A distortion to a lower symmetry strains the crystal by up to 1.3% and shifts atoms by up to 0.03 Å, which is averaged out in the structure that is given."]}, "run_times": {"this_property": ["Our DFT code, r²SCAN single point with density of states, 2 runs (10 atoms, 7×7×7 k-mesh, 13×13×13 k-mesh for the density of states, spin-polarised): 67 to 77 s each on 16 vCPUs (Intel Xeon).", "Of these, the runs added for the analysis of the shells (methods run: r²SCAN) used 18 vCPU-minutes.", "Of these, the runs added for the analysis of the band edges (methods run: r²SCAN) used 21 vCPU-minutes.", "A calculation may also rest on runs that weren't added for it."]}}